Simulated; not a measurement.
{"formula": "In2O3", "space_group": "Ia-3", "property": "point defect", "of": {"defect": "As on O's site"}, "method": {"name": "HSE06 supercell at one k-point, with the atoms relaxed from where r²SCAN left them after a search in PBEsol, and corrected for its size, with r²SCAN's changes of energy in a larger supercell of 160 atoms", "program": "VASP 6.6.1, with our DFT code for the band gap and the permittivities, and pydefect 0.10.1 for the correction", "known_error": "This sort of defect wasn't checked systematically, but donors' levels deeper than 0.1 eV were 0.3 eV from measured ones on average, and anion vacancies' 0.5 eV; those tests had no larger supercell and no relaxation in the hybrid. This method failed a later check on impurities of many sorts, though it would have passed without the cases in Ge. It missed 11 of 52 measured levels, and we allowed at most a fifth. With each missed one put at a band edge, it was off by 17% of the gap on average, and a guess of mid-gap by 24%. That leaves out 54 more, which it hadn't settled or hadn't been run for. Of the 33 in hosts other than Ge it missed 2, and was off by 9%, against that guess's 24%."}, "notes": ["The remaining notes are on the crystal's structure and ground state.", "The gap of an oxide of Zn, Cd, In or tetravalent Sn in r²SCAN is often half the real one."], "caution": "Some of these results are doubtful; see the notes after them.", "values": {"host_band_gap_eV": 2.6, "stable_charges": [3, 1, 0], "further_charges_may_be_stable": true, "transition_levels": [{"charges": "+3/+1", "above_valence_band_eV": 1.95, "below_conduction_band_eV": 0.64}, {"charges": "+1/0", "above_valence_band_eV": null, "below_conduction_band_eV": null}]}, "structure": {"cell": {"a": 10.158}, "sites": [["In", "8a", 0, 0, 0], ["In", "24d", 0.2839, 0, 0.25], ["O", "48e", 0.0954, 0.1402, 0.6321]], "relaxed_in": "r²SCAN", "starting_structure": "a measured one from the Crystallography Open Database"}, "ground_state": {"method": "r²SCAN", "program": "our DFT code", "energy_above_hull_meV_per_atom": 0, "magnetic_order": "none"}, "notes_on_the_results": {"notes": ["Charges from +3 to −1 were calculated, in a supercell of 80 atoms whose images lie 10.2 Å apart. There, at one mean-value k-point, away from Γ, VASP relaxed 40 defect structures with PBEsol, and then, with r²SCAN, the best at each charge that the defect held. A relaxation stops, often at its first step in the second functional, once it is predicted to gain under 4 meV more in the first or 8 meV in the second, and that gain is counted. One that runs out of steps may have up to 50 meV left. The size correction (after Kumagai and Oba) uses a static permittivity of 10.5.", "VASP then relaxed the perfect cell and six of the defect's structures in HSE06, on the same lattice. The perfect cell's atoms hardly moved. The valence-band top is the perfect cell's highest level, moved by r²SCAN's step from its k-point to the true top, and the gap of 2.6 eV is HSE06's by our DFT code.", "With r²SCAN, VASP also relaxed the states that are stable or nearly so in a larger supercell, of 160 atoms whose images lie 14.4 Å apart, and corrected them likewise. That changed their energies by +0.05 eV at +3, +0.04 eV at +2 and +0.01 eV at +1. HSE06 wasn't run in that cell, and its energies at those charges are given the same changes.", "As the Fermi level rises through the gap, the defect's charge goes from +3 to +1, then 0. (+3/+1) lies 1.95 eV above the valence-band top and 0.64 eV below the conduction-band bottom. It takes more than one electron at once (negative U), and there the charge +2 lies 0.49 eV higher. (+1/0) isn't settled: at a charge of 0, not every starting structure settled in the search for a distortion that traps its electron. It isn't known whether the defect can turn negative.", "Counting from the valence-band top, the study from r²SCAN's energies, in the same gap, has (+3/+1) at 1.97 eV; (+1/0) not settled.", "At a charge of +1, it has 1 O at 1.86 Å, where O had 4 In at 2.14 to 2.22 Å (of which 4 In are now 2.39 to 3.26 Å away), and lies 0.9 Å off the site. At a charge of +3, it has 2 O at 1.82 Å, where O had 4 In at 2.14 to 2.22 Å (of which 4 In are now 2.55 to 3.77 Å away), and lies 1.7 Å off the site, and one In atom has moved 1.4 Å away from the defect's site.", "At a charge of −1 it can rearrange, but the best such structure that was found misses being stable by 0.58 eV where it comes nearest: it has 4 In at 2.37 to 2.50 Å and 1 O at 2.86 Å, where O had 4 In at 2.14 to 2.22 Å and 1 O at 2.96 Å, and lies 0.3 Å off the site.", "The defect's own relaxation in HSE06 gained 0.07 eV at +3, 0.04 eV at +2, 0.04 eV at +1, 0.02 eV at 0 and 0.02 eV at −1.", "These further numbers aren't settled. By HSE06's own states, at +3, +2, +1, 0 and −1, (+1/0) lies 0.53 eV inside the conduction band.", "No charge more positive than +3 was calculated, though it may reach one, so a level may be missing. Only the nearest neighbours are listed, so longer bonds may be left out.", "HSE06 often makes so wide a gap too narrow, by a few tenths of an eV or, in the widest, by over 2 eV, so levels may lie further from one edge or both than is given, and one just inside the true gap may be missed.", "The functionals r²SCAN and HSE06 agree that this defect can turn positive (a donor level), and that it is stable at a charge of +3, +1 and 0. A level counts here however deep it is, and needn't dope the crystal. Further charges may be stable in each. The defect has no settled list of charges in DD-RSH-CAM. The one level that can be compared is (+3/+1): r²SCAN, HSE06 and DD-RSH-CAM put it 76%, 75% and 75% of the way up their gaps, and differ by 1% of the gap. Levels that aren't settled in r²SCAN, HSE06 or DD-RSH-CAM are left out of this comparison, and the functionals may differ more on those. These results aren't independent: each hybrid starts from r²SCAN's structures and spins and tries no other charge, and r²SCAN takes HSE06's band edges."]}, "run_times": {"this_property": ["Our DFT code, r²SCAN single point (40 atoms, 3×3×3 k-mesh): 7 s on 4 vCPUs (AMD EPYC).", "Our DFT code, HSE06 single point with band energies (40 atoms, 3×3×3 k-mesh, bands at 4 k-points): 1.7 min on 32 vCPUs (AMD EPYC).", "Our DFT code, r²SCAN single point with band energies (40 atoms, 32 k-points, bands at 4 k-points): 18 s on 4 vCPUs (AMD EPYC).", "Our DFT code, r²SCAN DFPT Γ-point phonons, permittivity and Born charges with their ground state (40 atoms, 3×3×3 k-mesh, further k-points of its own for the field's response): 2.6 min on 16 vCPUs (AMD EPYC).", "pydefect, finite-size charge corrections, 51 runs: 2 to 3 s each on 4 vCPUs (Intel Xeon), summing to 1.8 min.", "Its runs, timed or not, include those on the perfect crystal, and the semilocal search for the defect's structures."]}}